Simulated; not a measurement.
{"formula": "K4BaH6", "space_group": "Cmcm", "property": "effective masses", "method": {"name": "r²SCAN without spin–orbit coupling or phonons, as the bare bands' conductivity masses, averaged over each edge's carriers at 300 K", "program": "The DFT code and BoltzTraP2 26.3.1", "known_error": "We have no test on bands as narrow as its holes', whose masses depend strongly on the functional, and whose real carriers often hop as small polarons, while in our tests the electrons' masses of 12 semiconductors were 8% off HSE06's."}, "notes": ["A carrier's mass is the harmonic mean over directions.", "The distance to the next band is the least at one k-point, among the states within 0.1 eV of the edge.", "Coordinates of k are in the reciprocal axes of the conventional cell.", "The remaining notes are on the crystal's structure and ground state.", "The gap in r²SCAN is typically 20 to 30% too narrow, by our tests."], "caution": "Some of these results are doubtful; see the notes after them.", "values": {"electron_mass_mₑ": 0.68, "electron_masses_by_direction_mₑ": {"along b": 0.44, "along a": 0.68, "along c": 1.6}, "electron_density_of_states_mass_mₑ": 0.75, "effective_density_of_conduction_states_at_300_K_per_cm3": 1.6e+19, "conduction_bottom_at": "Γ", "distance_to_the_next_conduction_band_eV": 0.0, "hole_mass_mₑ": 4.7, "hole_masses_by_direction_mₑ": {"along a": 2.9, "along c": 4.5, "along b": 15}, "hole_density_of_states_mass_mₑ": 10, "effective_density_of_valence_states_at_300_K_per_cm3": 8.4e+20, "valence_top_at": "zone-boundary point k = (0.5, 0.5, 0)", "distance_to_the_next_valence_band_eV": 0.0}, "structure": {"cell": {"a": 3.921, "b": 13.146, "c": 18.858}, "sites": [["K", "8f", 0, 0.0903, 0.1365], ["K", "8f", 0, 0.361, 0.0442], ["Ba", "4c", 0, 0.8336, 0.25], ["H", "4a", 0, 0, 0], ["H", "4c", 0, 0.2022, 0.25], ["H", "8f", 0, 0.2672, 0.5987], ["H", "8f", 0, 0.4376, 0.1732]], "relaxed_in": "r²SCAN", "starting_structure": "a calculated one from the Alexandria database"}, "ground_state": {"method": "r²SCAN", "program": "dft", "energy_above_hull_meV_per_atom": 40, "magnetic_order": "none"}, "notes_on_the_results": {"notes": ["HSE06 puts the valence top at zone-boundary point k = (0, 1, 0), so the holes' masses may differ from these."]}, "run_times": {"this_property": ["r²SCAN single point with band energies, 5 runs (22 atoms, 24 k-points): from 7 s (bands at 48 k-points) to 64 s (bands at 320 k-points) on 16 vCPUs (Intel Xeon), summing to 2.5 min.", "r²SCAN single point with band energies (22 atoms, 24 k-points, bands at 1 k-point): 9 s on 4 vCPUs (Intel Xeon).", "BoltzTraP2, band interpolation and Boltzmann transport (22 atoms, 12 bands, 472 irreducible k-points): 6 s on 4 vCPUs (AMD EPYC).", "Together these used 41 vCPU-minutes."]}}